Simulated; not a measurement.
{"material": "monolayer SnSe on W(110)", "family": "contacts to monolayer semiconductors", "design": {"channel": "SnSe", "contact": "W", "face": null}, "system": "monolayer SnSe on W(110)", "channel": "SnSe", "contact": "W", "contact_structure": "bcc", "contact_face": "(110)", "method": "One unstrained sheet on a slab of the contact, relaxed in r²SCAN+rVV10 by our DFT code, with 0.1 eV of Gaussian smearing, from a structure that the learned potential PET-MAD had chosen and relaxed. The Fermi level and the electrostatic potential are from r²SCAN+rVV10 single points in our DFT code. The work of separation is from r²SCAN+rVV10 single points on the whole and its two parts, in our DFT code. The free sheet's HSE06 band edges, from our DFT code, with corrections for spin–orbit coupling and the k-mesh from r²SCAN+rVV10 in VASP 6.6.1 (our patched build), are placed by the electrostatic potential at the sheet's innermost atoms. The values are the cells' weighted mean.", "check_against_measurements": {"summary": "Against published spectra of 18 monolayers on clean conductors (such as those of Bruix et al.), hole barriers were 0.20 eV off (root mean square, and 0.64 at worst), and the change from one channel to another 0.13 eV off, while three monolayer transistors' electron barriers (Xing et al. and Liu et al.) were 0.16 to 0.63 eV under the calculated ones. The change from one contact to another is much less sure: in those spectra it was 0.23 eV off, no better than predicting no change (0.20), and in devices, mostly of thicker flakes that were calculated as one sheet, it was 0.34 eV off against 0.42, a gain that rests on one laboratory's series, with only 5 of 14 large calculated changes measured at half their size or more. One more measured contact gave no result, as its relaxation didn't settle. A later comparison, with one spectrum each of MoSSe, WSSe, PtTe₂, phosphorene, arsenene and PbI₂ (such as that of Sakano et al.), was worse: their hole barriers were 0.38 eV off (0.73 for phosphorene), and a change of channel 0.41 eV, against 0.73 for predicting none. Beyond those, only the dichalcogenides of Mo and W, PtSe₂, InSe and GaSe were compared. The other properties, the metallic compounds and most of the other contacts weren't.", "properties": {"electron barrier": {"bar": "missed, with an error of 0.23 eV in a change of contact in spectra, against 0.20 for predicting no change, though it met the bar in devices and, over all the spectra, for a change of channel", "least_change_taken_as_resolved": "0.45 eV"}, "hole barrier": {"bar": "missed, with an error of 0.23 eV in a change of contact in spectra, against 0.20 for predicting no change, though it met the bar in devices and, over all the spectra, for a change of channel", "least_change_taken_as_resolved": "0.45 eV"}}, "failed": {"a barrier's change between two contacts, against spectra": "an error in a change of 0.23 eV, against a bar of 0.40 and 0.20 for predicting no change, though it beat that against devices"}}, "limits": "This is an ideal, clean and static contact to an undoped sheet, unlike a metal that is evaporated straight onto one. The free sheet's edges are moved rigidly, which leaves out the contact's screening of the gap and the mixing of their states. Barriers read from transistors can be far lower. Only pure Fe, Co and Ni have spin, and no charge density wave is looked for, though a contact's free top layer can relax into one. The sheet can shift one thin slab's work function by up to about 0.3 eV.", "caution": "Some of these results are doubtful; see the notes after them.", "definitions": "The electron barrier is the sheet's conduction edge less the Fermi level, and the hole barrier the Fermi level less its valence edge. The spacing is between the two facing planes of atoms. Each element of the sheet's lower face counts as a plane of its own, and the spacing is to the mean height of whichever lies lower. The work of separation parts the two without letting either relax.", "free_sheet": {"structure": "puckered", "lattice_A": [4.163, 4.5], "ionisation_energy_eV": 4.752, "electron_affinity_eV": 3.206}, "values": {"electron_barrier_eV": 0.84, "hole_barrier_eV": 0.706, "work_function_of_slab_underside_eV": 4.97, "vacuum_level_change_on_adding_sheet_eV": 0.209, "rigid_work_of_separation_J_per_m2": 3.581, "spacing_between_outer_planes_A": 2.154}, "cells": [{"contact_thickness": "4 planes", "contact_strains": [0.0066, -0.0123], "area_A2": 56.21, "weight": 0.5, "values": {"electron_barrier_eV": 0.835, "hole_barrier_eV": 0.71, "work_function_of_slab_underside_eV": 4.982, "vacuum_level_change_on_adding_sheet_eV": 0.192, "rigid_work_of_separation_J_per_m2": 3.57, "spacing_between_outer_planes_A": 2.157}, "largest_force_eV_per_A": 0.013, "structure_from_learned_potential": {"cell_A": [[0.0, 4.5, 0.0], [-12.489, 0.0, 0.0], [0.0, 0.0, 26.571]], "symbols": ["Sn", "Sn", "Se", "Se", "Sn", "Sn", "Se", "Se", "Sn", "Sn", "Se", "Se", "W", "W", "W", "W", "W", "W", "W", "W", "W", "W", "W", "W", "W", "W", "W", "W", "W", "W", "W", "W", "W", "W", "W", "W", "W", "W", "W", "W", "W", "W", "W", "W"], "positions_A": [[-8.173, 1.064, 16.19], [-7.83, 5.851, 19.188], [-9.896, 4.159, 19.571], [-6.176, 3.104, 15.676], [-3.605, 1.443, 16.11], [-3.613, 5.975, 19.172], [-5.666, 4.204, 19.21], [-1.573, 3.628, 15.719], [0.594, 1.109, 16.179], [0.533, 5.905, 19.216], [-1.561, 4.211, 19.413], [2.414, 3.344, 15.912], [-0.037, 0.033, 13.639], [-1.562, 2.23, 13.606], [-3.105, 0.028, 13.677], [-4.693, 2.234, 13.637], [-6.232, 0.019, 13.599], [-7.748, 2.217, 13.643], [-9.371, 0.019, 13.653], [-10.903, 2.235, 13.641], [-10.928, 0.0, 11.409], [0.0, 2.25, 11.409], [-1.561, 0.0, 11.409], [-3.122, 2.25, 11.409], [-4.684, 0.0, 11.409], [-6.245, 2.25, 11.409], [-7.806, 0.0, 11.409], [-9.367, 2.25, 11.409], [-9.367, 4.5, 9.166], [-10.928, 2.25, 9.166], [0.0, 4.5, 9.166], [-1.561, 2.25, 9.166], [-3.122, 4.5, 9.166], [-4.684, 2.25, 9.166], [-6.245, 0.0, 9.166], [-7.806, 2.25, 9.166], [-7.806, 4.5, 7.0], [-9.367, 2.25, 7.0], [-10.928, 4.5, 7.0], [0.0, 2.25, 7.0], [-1.561, 4.5, 7.0], [-3.122, 2.25, 7.0], [-4.684, 4.5, 7.0], [-6.245, 2.25, 7.0]]}, "structure_after_dft": {"cell_A": [[0.0, 4.5, 0.0], [-12.489, 0.0, 0.0], [0.0, 0.0, 26.571]], "symbols": ["Sn", "Sn", "Se", "Se", "Sn", "Sn", "Se", "Se", "Sn", "Sn", "Se", "Se", "W", "W", "W", "W", "W", "W", "W", "W", "W", "W", "W", "W", "W", "W", "W", "W", "W", "W", "W", "W", "W", "W", "W", "W", "W", "W", "W", "W", "W", "W", "W", "W"], "positions_A": [[-8.05, 0.967, 16.13], [-7.815, 5.879, 19.117], [-9.916, 4.248, 19.519], [-6.146, 3.094, 15.705], [-3.564, 1.415, 16.094], [-3.609, 6.007, 19.174], [-5.668, 4.251, 19.198], [-1.575, 3.652, 15.721], [0.649, 1.041, 16.192], [0.529, 5.975, 19.228], [-1.557, 4.269, 19.382], [2.418, 3.344, 15.932], [-0.037, 0.015, 13.624], [-1.57, 2.246, 13.62], [-3.11, 0.01, 13.649], [-4.693, 2.238, 13.641], [-6.233, -0.002, 13.611], [-7.757, 2.233, 13.625], [-9.373, -0.002, 13.635], [-10.914, 2.248, 13.634], [-10.928, 0.0, 11.42], [0.0, 2.25, 11.42], [-1.561, 0.0, 11.42], [-3.122, 2.25, 11.42], [-4.684, 0.0, 11.42], [-6.245, 2.25, 11.42], [-7.806, 0.0, 11.42], [-9.367, 2.25, 11.42], [-9.367, 4.5, 9.176], [-10.928, 2.25, 9.176], [0.0, 4.5, 9.176], [-1.561, 2.25, 9.176], [-3.122, 4.5, 9.176], [-4.684, 2.25, 9.176], [-6.245, 0.0, 9.176], [-7.806, 2.25, 9.176], [-7.806, 4.5, 7.013], [-9.367, 2.25, 7.013], [-10.928, 4.5, 7.013], [0.0, 2.25, 7.013], [-1.561, 4.5, 7.013], [-3.122, 2.25, 7.013], [-4.684, 4.5, 7.013], [-6.245, 2.25, 7.013]]}}, {"contact_thickness": "5 planes", "contact_strains": [0.0066, -0.0123], "area_A2": 56.21, "weight": 0.5, "values": {"electron_barrier_eV": 0.844, "hole_barrier_eV": 0.701, "work_function_of_slab_underside_eV": 4.958, "vacuum_level_change_on_adding_sheet_eV": 0.227, "rigid_work_of_separation_J_per_m2": 3.592, "spacing_between_outer_planes_A": 2.151}, "largest_force_eV_per_A": 0.015, "structure_from_learned_potential": {"cell_A": [[0.0, 4.5, 0.0], [-12.489, 0.0, 0.0], [0.0, 0.0, 28.812]], "symbols": ["Sn", "Sn", "Se", "Se", "Sn", "Sn", "Se", "Se", "Sn", "Sn", "Se", "Se", "W", "W", "W", "W", "W", "W", "W", "W", "W", "W", "W", "W", "W", "W", "W", "W", "W", "W", "W", "W", "W", "W", "W", "W", "W", "W", "W", "W", "W", "W", "W", "W", "W", "W", "W", "W", "W", "W", "W", "W"], "positions_A": [[-19.733, 3.383, 18.43], [-19.799, 8.147, 21.475], [-21.883, 6.439, 21.645], [-17.897, 5.607, 18.164], [-16.015, 3.347, 18.44], [-15.669, 8.093, 21.444], [-17.738, 6.398, 21.812], [-13.986, 5.354, 17.92], [-11.423, 3.684, 18.359], [-11.451, 8.197, 21.42], [-13.511, 6.439, 21.458], [-9.389, 5.873, 17.972], [-0.012, -0.016, 15.884], [-1.549, 2.27, 15.847], [-3.066, -0.031, 15.887], [-4.688, 2.27, 15.901], [-6.22, -0.012, 15.892], [-7.845, 2.283, 15.891], [-9.37, -0.021, 15.854], [-10.913, 2.275, 15.924], [-10.928, 0.0, 13.66], [0.0, 2.25, 13.66], [-1.561, 0.0, 13.66], [-3.122, 2.25, 13.66], [-4.684, 0.0, 13.66], [-6.245, 2.25, 13.66], [-7.806, 0.0, 13.66], [-9.367, 2.25, 13.66], [-9.367, 4.5, 11.409], [-10.928, 2.25, 11.409], [0.0, 4.5, 11.409], [-1.561, 2.25, 11.409], [-3.122, 4.5, 11.409], [-4.684, 2.25, 11.409], [-6.245, 0.0, 11.409], [-7.806, 2.25, 11.409], [-7.806, 4.5, 9.165], [-9.367, 2.25, 9.165], [-10.928, 4.5, 9.165], [0.0, 2.25, 9.165], [-1.561, 4.5, 9.165], [-3.122, 2.25, 9.165], [-4.684, 4.5, 9.165], [-6.245, 2.25, 9.165], [-6.245, 0.0, 7.0], [-7.806, 2.25, 7.0], [-9.367, 0.0, 7.0], [-10.928, 2.25, 7.0], [0.0, 0.0, 7.0], [-1.561, 2.25, 7.0], [-3.122, 0.0, 7.0], [-4.684, 2.25, 7.0]]}, "structure_after_dft": {"cell_A": [[0.0, 4.5, 0.0], [-12.489, 0.0, 0.0], [0.0, 0.0, 28.812]], "symbols": ["Sn", "Sn", "Se", "Se", "Sn", "Sn", "Se", "Se", "Sn", "Sn", "Se", "Se", "W", "W", "W", "W", "W", "W", "W", "W", "W", "W", "W", "W", "W", "W", "W", "W", "W", "W", "W", "W", "W", "W", "W", "W", "W", "W", "W", "W", "W", "W", "W", "W", "W", "W", "W", "W", "W", "W", "W", "W"], "positions_A": [[-19.631, 3.28, 18.433], [-19.757, 8.236, 21.457], [-21.842, 6.532, 21.621], [-17.869, 5.592, 18.17], [-15.836, 3.205, 18.368], [-15.612, 8.139, 21.352], [-17.715, 6.51, 21.762], [-13.95, 5.344, 17.944], [-11.356, 3.678, 18.335], [-11.404, 8.275, 21.41], [-13.457, 6.515, 21.428], [-9.378, 5.898, 17.956], [-0.013, -0.01, 15.886], [-1.552, 2.25, 15.848], [-3.076, -0.02, 15.87], [-4.691, 2.252, 15.879], [-6.23, -0.005, 15.877], [-7.842, 2.268, 15.87], [-9.376, -0.008, 15.856], [-10.916, 2.26, 15.897], [-10.928, 0.0, 13.66], [0.0, 2.25, 13.66], [-1.561, 0.0, 13.66], [-3.122, 2.25, 13.66], [-4.684, 0.0, 13.66], [-6.245, 2.25, 13.66], [-7.806, 0.0, 13.66], [-9.367, 2.25, 13.66], [-9.367, 4.5, 11.425], [-10.928, 2.25, 11.425], [0.0, 4.5, 11.425], [-1.561, 2.25, 11.425], [-3.122, 4.5, 11.425], [-4.684, 2.25, 11.425], [-6.245, 0.0, 11.425], [-7.806, 2.25, 11.425], [-7.806, 4.5, 9.179], [-9.367, 2.25, 9.179], [-10.928, 4.5, 9.179], [0.0, 2.25, 9.179], [-1.561, 4.5, 9.179], [-3.122, 2.25, 9.179], [-4.684, 4.5, 9.179], [-6.245, 2.25, 9.179], [-6.245, 0.0, 7.017], [-7.806, 2.25, 7.017], [-9.367, 0.0, 7.017], [-10.928, 2.25, 7.017], [0.0, 0.0, 7.017], [-1.561, 2.25, 7.017], [-3.122, 0.0, 7.017], [-4.684, 2.25, 7.017]]}}], "notes_on_the_results": {"notes": ["a bond in the sheet has changed by over 10%, so the barriers only say where the free sheet's edges would lie"]}, "run_times": ["starting structure from the learned potential PET-MAD, 2 runs (44 to 52 atoms): 61 to 68 s each on 16 vCPUs (AMD EPYC).", "r²SCAN+rVV10 relaxation in our DFT code, 2 runs (44 to 52 atoms): 387 to 426 s each on 16 vCPUs (AMD EPYC).", "r²SCAN+rVV10 single point in our DFT code, 2 runs (44 to 52 atoms): 117 to 126 s each on 16 vCPUs (AMD EPYC, Intel Xeon).", "r²SCAN+rVV10 single points on the whole and its two parts in our DFT code, 2 runs (44 to 52 atoms): 184 to 209 s each on 16 vCPUs (AMD EPYC, Intel Xeon)."]}